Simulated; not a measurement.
{"formula": "Y8Si3AsTe4", "space_group": "R-3m", "property": "relaxed structure and formation energy", "method": {"name": "r²SCAN+rVV10", "program": "dft"}, "notes": ["A learned potential took the relaxation's first steps, and DFT finished it. No distortion of lower symmetry was looked for, except any that an order of spins or orbitals brings, so the crystal may be unstable against one.", "The values with spin–orbit coupling rest on a further run, with no atom moved. All the others leave it out.", "The hull is built from a list of measured and predicted phases of these elements, in the same method. Most of those were relaxed by a learned potential and then loosely by DFT, which in a few left the potential's cell as it was.", "In our tests the cohesive energies of 22 transition metals missed by 0.4 eV per atom on average, and a compound carries its elements' errors in proportion.", "The states at the Fermi level are averaged over about 0.1 eV.", "A label such as Y1 counts that element's sites, in the structure's order.", "Our list of phases has no other structure of this formula, so none was compared."], "values": {"formation_energy_eV_per_atom": -1.448, "energy_above_hull_meV_per_atom": 0, "cohesive_energy_eV_per_atom": 5.34, "band_gap_eV": 0.0, "states_at_fermi_level_per_eV_per_atom": 0.17, "unenhanced_sommerfeld_coefficient_mJ_per_K2_per_mol_of_atoms": 0.4, "density_g_per_cm3": 5.29, "volume_Å3_per_atom": 27.11, "magnetic_order": "none", "formation_energy_with_spin_orbit_eV_per_atom": -1.444, "band_gap_with_spin_orbit_eV": 0.0, "states_at_fermi_level_with_spin_orbit_per_eV_per_atom": 0.17, "dimensions_of_bonding": 3, "is_polar": false, "nearest_neighbours_Å": {"Y–Si": 2.87, "Y–As": 2.9, "Y–Te": 3.12}, "neighbours": {"Y1": "3 Si at 2.88 Å and 3 Te at 3.13 Å", "Y2": "2 Si at 2.87 Å, 1 As at 2.90 Å and 3 Te (1 at 3.12 and 2 at 3.15 Å)", "Si": "6 Y (4 at 2.87 and 2 at 2.88 Å) [octahedron, angles 86 to 94°]", "As": "6 Y at 2.90 Å [AsY₆ octahedron, angles 86 to 94°]", "Te1": "6 Y at 3.12 Å [TeY₆ octahedron, angles 84 to 96°]", "Te2": "6 Y (2 at 3.13 and 4 at 3.15 Å) [TeY₆ octahedron, angles 84 to 96°]"}, "shortest_distances_of_other_pairs_Å": {"Y–Y": 3.92}, "lowest_mixture_of_other_formulas": [{"formula": "Y3SiTe2", "space_group": "Fddd", "share_of_atoms": 0.688, "formation_energy_eV_per_atom": -1.46, "structure_is_by_analogy": true}, {"formula": "Y4As3Te", "space_group": "P6_3/mmc", "share_of_atoms": 0.167, "formation_energy_eV_per_atom": -1.823, "structure_is_by_analogy": true}, {"formula": "YSi", "space_group": "Cmcm", "share_of_atoms": 0.146, "formation_energy_eV_per_atom": -0.925, "structure_is_from": "the Materials Project"}], "energy_above_that_mixture_meV_per_atom": -5}, "structure": {"cell": {"a": 8.427, "c": 21.16}, "sites": [["Y", "6c", 0, 0, 0.2399], ["Y", "18h", 0.1648, 0.8352, 0.0939], ["Si", "9d", 0.5, 0, 0.5], ["As", "3b", 0, 0, 0.5], ["Te", "3a", 0, 0, 0], ["Te", "9e", 0.5, 0, 0]], "relaxed_in": "r²SCAN+rVV10", "before_relaxation": {"source": "a calculated one from the Alexandria database", "space_group": "R-3m", "cell": {"a": 8.443, "c": 21.285}, "sites": [["Y", "6c", 0, 0, 0.2398], ["Y", "18h", 0.1647, 0.8353, 0.094], ["Si", "9d", 0.5, 0, 0.5], ["As", "3b", 0, 0, 0.5], ["Te", "3a", 0, 0, 0], ["Te", "9e", 0.5, 0, 0]]}}, "notes_on_the_results": {"notes": ["Through its 3 Te, Y1 shares edges with 3 Y, and corners with 9 Y (Y–Te–Y 84 to 180°). Through its 1 As and 3 Te, Y2 shares edges with 5 Y, and corners with 10 Y (Y–As/Te–Y 84 to 180°). That count leaves out Si.", "The formation energy is relative to hcp Y (ferromagnetic in r²SCAN+rVV10, unlike the real metal; the moments lower that metal by about 40 meV per Y atom), diamond Si, grey As and trigonal Te.", "The relaxed crystal is itself among the listed phases, one from Alexandria.", "No lower state came from starting with parallel spins."], "on_the_method": {"known_error": "On compounds with a large volume per atom in our tests, it missed measured formation enthalpies by 0.06 eV per atom and volumes by 1.7% on average. Its competing phases and elements may have used any of our builds. Put on one zero, their energies agreed within 0.13 meV per atom in nine of ten, but about one magnetic run in fifty ended in another state."}}, "run_times": {"relaxation_and_ground_state": ["The learned potential PET-MAD, first guess at the structure, which DFT may not use (16 atoms): 16 s on 4 vCPUs (AMD EPYC).", "r²SCAN+rVV10 single point, 2 runs (16 atoms): 15 s (108 k-points, light settings) and 19 s (3×3×3 k-mesh, spin-polarised) on 4 vCPUs (AMD EPYC).", "r²SCAN+rVV10 single point, 3 runs (16 atoms): from 9 s (108 k-points, spin-polarised, light settings) to 19 s (8×8×8 k-mesh) on 16 vCPUs (AMD EPYC), summing to 38 s.", "r²SCAN+rVV10 relaxation (16 atoms, 108 k-points, 5 steps): 13 s on 16 vCPUs (AMD EPYC).", "r²SCAN+rVV10 single point with band energies (16 atoms, 5×5×5 k-mesh, bands at 65 k-points): 14 s on 16 vCPUs (AMD EPYC).", "r²SCAN+rVV10 single point with density of states (16 atoms, 50 k-points, 400-point k-mesh for the density of states): 13 s on 16 vCPUs (AMD EPYC).", "r²SCAN+rVV10+SOC single point with density of states (16 atoms, 50 k-points, 400-point k-mesh for the density of states): 34 s on 16 vCPUs (AMD EPYC).", "Together these used 33 vCPU-minutes."]}}